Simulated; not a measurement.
{"formula": "La3NbO7", "space_group": "C222_1", "property": "dielectric response", "method": {"name": "r²SCAN perturbation theory, at 0 K", "program": "dft"}, "notes": ["The indices and the reflectance, at normal incidence, hold well below the gap and above the vibrations, and the polarisability is by Clausius and Mossotti's relation. A single permittivity is a mean over directions, and the single index and the reflectance follow from the mean electronic permittivity. The principal indices are listed lowest first, and the birefringence is their spread.", "Tensors have x along a and y in the plane of a and b, and a Born tensor is that of the atom at its site's listed position, with a row for each direction of the field. An element's sites are numbered in the structure's order.", "The listed frequencies are harmonic, at Γ and transverse, with each degenerate set given once, and a negative one is imaginary. Stability away from Γ wasn't calculated.", "The remaining notes are on the crystal's structure and ground state.", "In a wide-gap oxide of Ti, V, Nb, Ta, Mo or W, the gap in r²SCAN is typically 0 to 15% below the measured edge of absorption, by our tests."], "structure": {"cell": {"a": 7.774, "b": 11.052, "c": 7.824}, "sites": [["La", "4a", 0.0198, 0, 0], ["La", "8c", 0.2339, 0.2672, 0.7556], ["Nb", "4a", 0.5009, 0, 0], ["O", "4b", 0, 0.1285, 0.25], ["O", "4b", 0, 0.552, 0.25], ["O", "4b", 0, 0.8655, 0.25], ["O", "8c", 0.1779, 0.3772, 0.0333], ["O", "8c", 0.1963, 0.38, 0.478]], "relaxed_in": "r²SCAN", "starting_structure": "a calculated one from the Alexandria database"}, "values": {"static_permittivity": null, "electronic_permittivity": 4.59, "ionic_permittivity": null, "refractive_index": 2.14, "principal_refractive_indices": [2.134, 2.143, 2.153], "birefringence": 0.019, "reflectance_below_the_gap": 0.132, "electronic_polarisability_Å3_per_formula_unit": 21.9, "static_permittivity_tensor": null, "electronic_permittivity_tensor": [[4.59, 0, 0], [0, 4.64, 0], [0, 0, 4.55]], "born_charges_e": [{"site": "La1", "mean": 4.1, "tensor": [[3.98, 0, 0], [0, 3.67, -0.02], [0, 0.02, 4.65]]}, {"site": "La2", "mean": 4.28, "tensor": [[4.12, 0.02, -0.18], [0.3, 4.7, -0.01], [-0.05, -0.08, 4.0]]}, {"site": "Nb", "mean": 7.22, "tensor": [[7.43, 0, 0], [0, 6.91, 0.4], [0, 1.24, 7.33]]}, {"site": "O1", "mean": -2.79, "tensor": [[-3.12, 0, 0.14], [0, -2.6, 0], [0.1, 0, -2.65]]}, {"site": "O2", "mean": -2.96, "tensor": [[-1.55, 0, 0.01], [0, -1.98, 0], [0, 0, -5.35]]}, {"site": "O3", "mean": -2.83, "tensor": [[-2.96, 0, 0.19], [0, -2.99, 0], [0.13, 0, -2.52]]}, {"site": "O4", "mean": -2.8, "tensor": [[-2.88, 1.48, -0.25], [1.44, -3.17, 0.26], [-0.28, 0.29, -2.35]]}, {"site": "O5", "mean": -2.85, "tensor": [[-3.13, 1.07, 0.14], [1.07, -3.03, -0.17], [0.26, -0.28, -2.37]]}], "infrared_active_frequencies_cm-1": [-64, 60, 74, 86, 94, 100, 116, 124, 127, 144, 150, 163, 174, 179, 181, 188, 203, 205, 218, 243, 244, 250, 254, 258, 270, 287, 300, 302, 324, 342, 344, 348, 357, 358, 369, 387, 402, 414, 424, 428, 441, 462, 512, 531, 536, 549, 555, 621, 784], "permittivity_that_each_adds": null, "other_optical_frequencies_cm-1": [55, 85, 120, 153, 181, 228, 270, 295, 318, 368, 397, 461, 504, 710], "highest_polar_longitudinal_frequency_cm-1": 785}, "ground_state": {"method": "r²SCAN", "program": "dft", "energy_above_hull_meV_per_atom": 8, "magnetic_order": "none"}, "notes_on_the_results": {"notes": ["The static permittivity is too unsure to count as a result. A vibration at Γ is imaginary, at 64i cm⁻¹, so in r²SCAN the crystal would distort, unless zero-point motion or heat holds it. The ions' response holds only at a minimum. Moving the atoms along the vibration at 64i cm⁻¹ would lower the space group to P2_1. From the electrons and the real vibrations alone, the static permittivity would be 48.1 along a, 31.5 along b and 28.9 along c, with a mean of 36.2. That leaves out a polar vibration that came out imaginary or at zero, so a real crystal's value may be far higher for a field along that vibration's dipole.", "The lowest optical vibration's kinetic energy is 84% Nb, and the highest one's 100% O.", "The remaining notes are on the crystal's structure and ground state.", "The crystal lies 8 meV per atom above another structure of this formula, a measured one (COD 1001651) in space group Pnma."], "on_the_method": {"known_error": "In our tests against measurements, in r²SCAN, electronic permittivities under 5, in transition metals' compounds, were typically 10% off (4 crystals)."}}, "run_times": {"this_property": ["r²SCAN DFPT Γ-point phonons, permittivity and Born charges with their ground state (22 atoms, 36 k-points, further k-points of its own for the field's response): 70 s on 16 vCPUs (AMD EPYC)."]}}